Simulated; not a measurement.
{"formula": "BN", "space_group": "Fmm2", "property": "phonon spectrum", "method": {"name": "harmonic phonons by finite displacements in r²SCAN+rVV10", "program": "Our DFT code for the forces and phonopy 4.13 for the interpolation, with our own scripts for the force constants and sums", "known_error": "In our tests of r²SCAN, 11 of 136 crystals with a measured structure had an imaginary mode, and in 7 crystals whose lowest mode was at 20i to 73i cm⁻¹, VASP's lay within 9 cm⁻¹ of it."}, "notes": ["The force constants are from frozen waves at 12 distinct wavevectors, on a superlattice that is at least 8 Å across.", "The LO–TO splitting is from Born charges and ε∞ found by perturbation theory in our DFT code with r²SCAN.", "The optical frequencies at Γ are without the shift of the longitudinal modes.", "The zone's boundary is listed only where a wave doubles the cell.", "The dispersion's lines are in the reciprocal axes of the conventional cell, and run from Γ up to the wave that doubles the primitive cell. A point with * is interpolated, which is least sure for the lowest branches, and can make a real mode imaginary. At ζ = 0 the longitudinal modes have their shift for that direction. On a superlattice under 10 Å across, a low mode with * can be off by half or more, as one was in our test of HfVGe.", "A negative frequency is an imaginary one.", "Wavevectors q are in the reciprocal axes of the conventional cell.", "The remaining notes are on the crystal's structure and ground state.", "The gap in r²SCAN+rVV10 is typically 20 to 30% too narrow, by our tests."], "caution": "Some of these results are doubtful; see the notes after them.", "values": {"has_imaginary_modes": true, "most_imaginary_frequency_cm-1": -43, "most_imaginary_at": "q = (0, 1, 0)", "highest_frequency_cm-1": 1622, "optical_frequencies_at_gamma_cm-1": [768, 1372, 1372], "highest_longitudinal_frequency_at_gamma_cm-1": 1622, "frequencies_at_zone_boundary_cm-1": {"q = (0, 1, 0)": [-43, 72, 130, 821, 1371, 1376], "q = (0, 0, 1)": [287, 561, 615, 1178, 1269, 1330], "q = (1/2, 1/2, 1/2)": [320, 561, 637, 1176, 1267, 1315], "q = (1, 0, 0)": [342, 564, 655, 1175, 1270, 1296]}, "dispersion_cm-1": {"(ζ, 0, 0)": {"ζ = 0": [0, 0, 0, 768, 1372, 1622], "ζ = 1/6*": [-37, 269, 424, 758, 1349, 1598], "ζ = 1/4*": [70, 402, 610, 741, 1327, 1562], "ζ = 1/2": [291, 636, 757, 990, 1280, 1345], "ζ = 3/4*": [341, 624, 833, 1094, 1209, 1286], "ζ = 1": [342, 564, 655, 1175, 1270, 1296]}, "(0, ζ, 0)": {"ζ = 0": [0, 0, 0, 828, 1372, 1372], "ζ = 1/4*": [-8, 35, 66, 827, 1373, 1373], "ζ = 1/2*": [24, 60, 106, 826, 1372, 1375], "ζ = 3/4*": [-26, 70, 125, 822, 1371, 1376], "ζ = 1": [-43, 72, 130, 821, 1371, 1376]}, "(0, 0, ζ)": {"ζ = 0": [0, 0, 0, 768, 1372, 1620], "ζ = 1/12*": [-4, 78, 129, 767, 1370, 1618], "ζ = 1/4*": [28, 227, 381, 760, 1355, 1601], "ζ = 1/2*": [115, 412, 726, 728, 1316, 1541], "ζ = 3/4*": [225, 525, 661, 1013, 1282, 1435], "ζ = 1": [287, 561, 615, 1178, 1269, 1330]}}, "density_of_states": {"bin_width_cm-1": 100, "percent_of_modes": [1, 5, 8, 6, 3, 6, 14, 10, 4, 3, 4, 3, 13, 11, 7, 2, 0], "percent_imaginary": 0.1}, "mean_frequency_cm-1": null, "zero_point_energy_meV_per_atom": null, "vibrational_entropy_J_per_K_mol_atoms": null, "isochoric_heat_capacity_J_per_K_mol_atoms": null}, "measured": ["Measured on BN (hexagonal, AA' stacking, P63/mmc): highest zone-centre phonon 1367 cm⁻¹ (infrared spectroscopy).", "Measured on BN (hexagonal, AA' stacking, P63/mmc): highest zone-centre phonon 1366 cm⁻¹ (Raman spectroscopy).", "Measured on BN (cubic, zinc blende, F-43m): zone-centre LO phonon 1305 cm⁻¹ (298 K, Raman scattering).", "Measured on BN (zincblende, F-43m): zone-centre LO phonon 161.7 meV.", "Measured on BN (cubic, F-43m): zone-centre LO phonon 1305 cm⁻¹ (polycrystal, Raman scattering)."], "structure": {"cell": {"a": 2.502, "b": 6.586, "c": 4.327}, "sites": [["B", "4a", 0, 0, 0], ["N", "4a", 0, 0, 0.3335]], "relaxed_in": "r²SCAN+rVV10", "starting_structure": "a calculated one from the Materials Project"}, "ground_state": {"method": "r²SCAN+rVV10", "program": "our DFT code", "energy_above_hull_meV_per_atom": 0, "magnetic_order": "none"}, "notes_on_the_results": {"notes": ["There are imaginary modes at 1 of the 12 wavevectors that were calculated. The lowest calculated mode is 43i cm⁻¹ at the zone-boundary point q = (0, 1, 0). It has 57% of its kinetic energy on N and 43% on B, and moves the atoms mostly along c. So the crystal would distort at 0 K, unless zero-point motion prevents it. Heat can make such a structure stable, which harmonic phonons can't show.", "The sums over the modes don't count as values, since they need every mode to be real. With every imaginary mode, which is 0.1% of all, taken as a real one of the same size, the sums over the zone give a mean frequency of 841 cm⁻¹, a zero-point energy of 156.4 meV per atom, and at 298 K an entropy of 7.3 and a heat capacity of 9.7 J/(K·mol of atoms). The lowest gap in the spectrum runs from 1178 to 1190 cm⁻¹."]}, "run_times": {"this_property": ["Our DFT code, r²SCAN+rVV10 single point, 25 runs: from 8 s (2 atoms, 768 k-points) to 39 s (8 atoms, 192 k-points) on 4 vCPUs (AMD EPYC), summing to 9.4 min.", "Our DFT code, r²SCAN+rVV10 single point, 14 runs (16 atoms, 96 k-points): 11 to 33 s each on 16 vCPUs, summing to 4.5 min.", "Our DFT code, r²SCAN DFPT permittivity and Born charges with their ground state (2 atoms, 480 k-points, 2,240-point k-mesh for the field's response in a reduced basis): 49 s on 4 vCPUs (AMD EPYC).", "phonopy, phonon spectrum and thermal properties from given force constants (2 atoms): 2 s on 4 vCPUs (Intel Xeon).", "phonopy, phonon density of states from given force constants (2 atoms): 2 s on 4 vCPUs (Intel Xeon).", "phonopy, phonon dispersion from given force constants (2 atoms): 2 s on 4 vCPUs (Intel Xeon).", "Together these used 1.9 vCPU-hours."]}}